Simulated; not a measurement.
{"formula": "SrPuO2(TeO3)2", "space_group": "C2/m", "property": "refractive index and optical absorption", "method": {"name": "r²SCAN+rVV10 by independent particles, moved to HSE06's gap, without excitons, local fields, phonons or spin–orbit coupling", "program": "dft", "known_error": "We have no test on magnets, and in our tests on 54 other crystals with direct gaps over 1.2 eV, it missed the refractive index measured below the gap by 3% on average."}, "notes": ["In a magnet one shift for all transitions is crude, and those within an ion's own shell, which colour many such crystals, are missing. Local fields would lower the index and the absorption most for light polarised perpendicular to its layers. In our tests on four layered semiconductors, that index less the one within the layers was 0.2 to 0.6 too high, so a large birefringence may be half the real one, and a small one many times too small or of the wrong sign. With Pu, spin–orbit coupling could lower the edge by anything from almost nothing to about 1.2 eV, and no value from this spectrum is corrected for that. If p, d or f levels of Pu and Te form a band edge, spin–orbit coupling mixes them, which can brighten a weak or forbidden transition, though not one that parity forbids, and can shrink the spread between polarisations. r²SCAN+rVV10 misplaces the f levels of Pu, so the transitions from or to them are unreliable.", "Spin–orbit coupling, which is left out, splits a partly filled f shell, and may change the gap and this spectrum markedly.", "The onsets share the error of HSE06's gap. We have no test on such magnets, and in our tests on four magnetic dioxides of actinides HSE06 missed the measured gap by 0.3 eV on average.", "Coordinates of k are in the reciprocal axes of the conventional cell.", "The remaining notes are on the crystal's structure and ground state.", "A partly filled 5f shell has several states in r²SCAN, and a calculation can end in one that is up to 0.1 eV per atom above the lowest, with another gap and another ranking of the magnetic orders.", "r²SCAN puts the filled 5f levels of plutonium too high and the empty ones too low, so the real gap may be much wider than r²SCAN's, as it was by 1.5 to 2 eV in our tests of three dioxides.", "With spin–orbit coupling a gap in r²SCAN+rVV10 is usually too narrow, so it needn't be nearer the real one than the gap without.", "r²SCAN+rVV10 can choose the wrong magnetic order, or give one to a crystal that really has none."], "caution": "The crystal's structure or ground state is in some doubt; see the notes after the results.", "structure": {"cell": {"a": 13.19, "b": 5.745, "c": 5.389, "beta": 110.64}, "sites": [["Sr", "2a", 0, 0, 0], ["Pu", "2d", 0, 0.5, 0.5], ["Te", "4i", 0.2101, 0, 0.7215], ["O", "4i", 0.1768, 0, 0.3606], ["O", "4i", 0.4303, 0, 0.7284], ["O", "8j", 0.1102, 0.2283, 0.7536]], "relaxed_in": "r²SCAN+rVV10", "starting_structure": "a calculated one from the Alexandria database"}, "values": {"refractive_index_at_long_wavelengths": 2.0, "electronic_permittivity": 4.0, "refractive_index_at_589_nm": 2.06, "refractive_index_at_589_nm_by_polarisation": {"at 52° from a": 1.95, "along b": 2.08, "at 32° from c": 2.15}, "birefringence_at_long_wavelengths": 0.199, "birefringence_at_589_nm": 0.199, "abbe_number": 20, "onset_of_direct_absorption_at_1_per_μm_eV": 3.02, "onset_above_band_gap_eV": 0.05, "onset_of_direct_absorption_at_10_per_μm_eV": 4.01, "direct_absorption_at_589_nm_per_μm": 0, "efficiency_of_an_ideal_solar_cell_0.5_μm_thick_by_direct_absorption_percent": 3.5}, "ground_state": {"method": "r²SCAN+rVV10", "program": "dft", "energy_above_hull_meV_per_atom": 106, "magnetic_order": "ferromagnetic", "kind_of_order_is_decided_in_this_method": false}, "notes_on_the_results": {"notes": ["Every transition is moved up by 1.47 eV, which makes the least direct gap 2.99 eV, as in HSE06. The band gap in HSE06 is 2.97 eV, and without phonons nothing is absorbed between the two.", "The transition across r²SCAN+rVV10's least direct gap, at a point near k = (0.07, 0.48, −0.31), is forbidden or nearly so: its Kane energy 2|p|²/m is under 0.01 eV. No transition at that point up to 3.0 eV higher has a mean Kane energy of 1 eV.", "Some polarisation reaches 1 per μm at 2.99 eV, and at 3.52 eV all of them do, a spread of 0.53 eV. The first polarisation lies along b and the last at 15° from c, 90° apart. In between, the strongest absorption falls back to 0.48 per μm, at 3.36 eV.", "Up to 10 eV, the mean ε₂, smoothed by 0.1 eV, has 5 peaks, of which the lowest in energy and the most prominent are 0.35 at 3.1 eV, 1.5 at 4.1 eV, 4.0 at 6.9 eV and 4.7 at 7.7 eV.", "Sunlight (AM1.5G) offers 2.1 mA/cm² above the band gap of 2.97 eV, of which a film 500 nm thick on a mirror, with no reflection at its front, absorbs 1.4. With only the radiative loss of a perfect absorber with that gap, a film's efficiency would be 3.5%.", "The remaining notes are on the crystal's structure and ground state.", "The ground state's moments on plutonium are the spins alone, without the orbital moments that spin–orbit coupling brings. The real moments on plutonium, and their order, may be quite different, or they may vanish.", "The magnetic order is undecided, since the lowest states are too close to rank with confidence."]}, "run_times": {"this_property": ["HSE06 single point with band energies, 2 runs (12 atoms, 48 k-points, bands at 7 k-points, spin-polarised): 5.2 to 6.7 min each on 16 vCPUs (Intel Xeon).", "PBEsol+U single point, 3 runs (12 atoms, 16 k-points, spin-polarised): 11 to 30 s each on 4 vCPUs (Intel Xeon), summing to 65 s.", "PBEsol+U search for the lowest filling of the orbitals (12 atoms, 16 k-points, spin-polarised, light settings): 81 s on 4 vCPUs (Intel Xeon).", "r²SCAN+rVV10 single point with independent-particle optics, 2 runs (12 atoms, 240 k-points, spin-polarised): 59 s (1 k-point for the optics, 36 empty bands) and 2.2 min (57 empty bands, k·p interpolation between the k-points) on 16 vCPUs.", "Together these used 4.2 vCPU-hours."]}}